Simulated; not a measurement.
{"material": "CrP₂ on AlGaN₂(0001)", "family": "contacts to nitride semiconductors", "design": {"semiconductor": "AlGaN2", "face": "(0001)", "contact": "CrP2"}, "name": "CrP₂ on AlGaN₂(0001)", "semiconductor": "AlGaN2", "semiconductor_face": "(0001)", "contact": "CrP2", "contact_structure": "relaxed from COD 2107004", "contact_space_group": "C2/m", "spin": "none, so any magnetic order is left out", "terminating_element": null, "segregated_element": null, "method": "Periodic cells of alternating semiconductor and contact, each with two interfaces and its own orientation of the contact, which takes the strain. The learned potential PET-MAD chose each cell's endings and arrangement. Our DFT code then relaxed all but the semiconductor's middle in r²SCAN (PAW, 480 eV). A barrier joins r²SCAN's Fermi level to the bulk's HSE06 band edges through the electrostatic potential in that middle, with spin–orbit coupling in the valence edge. It is the named face's, and the interface energy is the mean of that face's and the opposite one's. The interface energy is against the bulk semiconductor and the strained contact, whose strain energy is the learned potential's, at the chemical potentials given, which are in the middle of any range that is left free, and against the pure element for any added atoms. That with no reservoir has each cell at the potentials that favour it least, of those that the two crystals allow with the difference between the two mixed elements held as given. A relaxation has settled once its forces are under 0.12 eV/Å and the next step promises under 0.03 eV, or once they are under 0.35 eV/Å and two steps have gained under 0.03 eV.", "check_against_measurements": {"summary": "This method failed its comparison with measurements on such contacts. Against published electron barriers of 13 contacts on GaN and AlN, it was 1.16 eV off (root mean square), though studies of n-type and p-type layers differ by more than that among themselves. Within one study, the difference between two contacts was 1.00 eV off, which is worse than the 0.42 eV of predicting none. AlGaN₂, BN, most compounds and interface energies are unchecked. That comparison came before the search was made to favour stoichiometric faces, and a rerun of most of its cases was still worse than predicting none. The calculated gaps of GaN and AlN are 3.15 and 5.61 eV, against a measured 3.43 (Liu et al., MRS Proceedings) and 6.02 (Physical Review B 82, 075208, 2010). So these values are this method's, and aren't known to be a real contact's.", "properties": {}}, "notes": ["across this face the ordered alloy is a stack of pure planes, and each face is tried with only three of its four endings, so which parent compound's layer the contact meets, and a surplus of up to a plane, needn't be a preference", "on this polar face the barrier is rough, as the potential's slope in the semiconductor's middle is followed in a straight line to the face", "every interface is clean and at 0 K; the search lets the outer 3 to 4 Å of each crystal mix, which for a reactive metal can take up most or all of the contact, as that may be only 11 Å thick", "the search is short and can miss the lowest arrangement, and the barriers have no image lowering or band bending", "the k-mesh is shifted to leave out the zone's centre, so states at a band's very edge aren't sampled; a negative barrier means that the Fermi level lies in the band, and its size is rough", "VASP supplied the band edges' small steps from the k-mesh to the true extrema, and the spin–orbit shift", "the two mixed elements' chemical potentials differ as the energies of formation of AlN and GaN do, or as nearly as the contact allows", "in choosing the cells, any more or less N than a stoichiometric face has was priced at whichever end of the semiconductor's range of chemical potentials favours it least", "AlGaN₂ is an ordered crystal, which stands for the alloy with equal parts", "the search could add or remove outer atoms, so the element that meets the contact needn't be the one that usually ends this face"], "electron_barrier_eV": 1.55, "hole_barrier_eV": 2.64, "hse06_band_gap_eV": 4.18, "interface_energy_J_per_m2": 1.81, "interface_energy_with_no_reservoir_J_per_m2": 1.86, "values_are": "means over the cells", "cells_without_a_result": 0, "barrier_standard_error_eV": 0.14, "barrier_standard_error_is": "from the 0.27 eV by which such a contact's cells usually scatter", "chemical_potentials_against_the_elements_eV": {"Al": -2.6, "Ga": -0.65, "N": -0.65, "Cr": -0.66, "P": -0.33}, "cells": [{"contact_face": "(001)", "contact_strains_percent": [2.4, -4.1], "area_angstrom2": 60.0, "formula": "Al28Cr21Ga35N63P42", "electron_barrier_eV": 1.59, "hole_barrier_eV": 2.6, "interface_energy_J_per_m2": 1.64, "rough_electron_barrier_at_the_opposite_face_eV": 0.5, "k_mesh": [4, 4, 1], "largest_force_eV_per_angstrom": 0.104, "relaxation_settled": true, "thickest_mixed_layer_angstrom": 0.0, "contact_atoms": 63, "contact_atoms_over_3.6_angstrom_from_the_semiconductors": 48, "structure_from_the_learned_potential": {"lattice_angstrom": [[-1.573, 8.172, 0.0], [-6.291, -5.448, 0.0], [-2.236, -3.725, 36.939]], "species": ["P", "P", "P", "P", "P", "Cr", "Cr", "Cr", "Cr", "Cr", "P", "Cr", "P", "P", "P", "P", "N", "N", "N", "N", "N", "N", "N", "Ga", "Ga", "Ga", "Ga", "Ga", "Ga", "Ga", "N", "N", "N", "N", "N", "N", "N", "Al", "Al", "Al", "Al", "Al", "Al", "Al", "N", "N", "N", "N", "N", "N", "N", "Ga", "Ga", "Ga", "Ga", "Ga", "Ga", "Ga", "N", "N", "N", "N", "N", "N", "N", "Al", "Al", "Al", "Al", "Al", "Al", "Al", "N", "N", "N", "N", "N", "N", "N", "Ga", "Ga", "Ga", "Ga", "Ga", "Ga", "Ga", "N", "N", "N", "N", "N", "N", "N", "Al", "Al", "Al", "Al", "Al", "Al", "Al", "N", "N", "N", "N", "N", "N", "N", "Ga", "Ga", "Ga", "Ga", "Ga", "Ga", "Ga", "N", "N", "N", "N", "N", "N", "N", "Al", "Al", "Al", "Al", "Al", "Al", "Al", "N", "N", "N", "N", "N", "N", "N", "Ga", "Ga", "Ga", "Ga", "Ga", "Ga", "Ga", "P", "P", "P", "P", "P", "P", "P", "Cr", "Cr", "Cr", "Cr", "Cr", "P", "P", "P", "P", "P", "P", "P", "P", "P", "P", "Cr", "Cr", "Cr", "Cr", "Cr", "P", "P", "P", "P", "P", "P", "P", "P", "P", "P", "Cr", "Cr", "Cr", "Cr", "Cr", "P", "P", "P", "P", "P"], "cartesian_positions_angstrom": [[-7.012, 1.978, -14.539], [-3.53, -0.777, -14.45], [-1.724, 4.768, -14.399], [-2.718, 1.898, -14.358], [-4.597, -3.326, -14.126], [-0.481, 1.224, -13.871], [-2.815, 6.678, -13.818], [-4.829, 1.148, -13.807], [-5.958, -1.525, -13.768], [-3.827, 3.887, -13.692], [-1.435, 2.886, -12.511], [-3.871, -1.324, -12.33], [-5.208, 2.728, -12.217], [-7.686, 2.66, -12.2], [-5.727, -0.094, -12.125], [-3.628, 5.534, -12.114], [-1.557, 2.742, -10.724], [-3.173, -0.092, -10.587], [-4.663, -2.64, -10.566], [-4.796, 2.698, -10.54], [-6.293, 0.043, -10.506], [-0.026, 0.029, -10.485], [-3.148, 5.416, -10.468], [-3.144, 1.728, -10.018], [-6.227, -3.537, -9.947], [-1.572, 4.51, -9.886], [-1.631, -0.878, -9.833], [-4.796, 4.547, -9.805], [-4.672, -0.922, -9.746], [-6.34, 1.814, -9.748], [-3.138, 1.816, -8.014], [-6.289, -3.624, -7.97], [-1.566, 4.535, -7.951], [-1.566, -0.911, -7.9], [-4.719, 4.525, -7.885], [-6.297, 1.812, -7.86], [-4.726, -0.899, -7.836], [-1.576, 2.713, -7.35], [-3.139, 0.016, -7.308], [-3.142, 5.444, -7.309], [-4.693, 2.711, -7.309], [-0.012, 0.02, -7.302], [-4.727, -2.73, -7.291], [-6.301, -0.01, -7.271], [-4.722, -2.728, -5.426], [-6.302, -0.001, -5.415], [-3.142, 0.009, -5.437], [-4.71, 2.716, -5.44], [-0.002, 0.01, -5.435], [-1.577, 2.723, -5.467], [-3.145, 5.447, -5.44], [-6.298, -3.626, -4.744], [-1.58, 4.533, -4.744], [-4.716, -0.906, -4.747], [-6.292, 1.821, -4.746], [-1.572, -0.907, -4.748], [-3.14, 1.818, -4.744], [-4.718, 4.536, -4.748], [-6.291, -3.632, -2.798], [-1.573, 4.54, -2.798], [-4.718, -0.908, -2.798], [-6.291, 1.816, -2.798], [-1.573, -0.908, -2.798], [-3.145, 1.816, -2.798], [-4.718, 4.54, -2.798], [-4.718, -2.724, -2.226], [-6.291, 0.0, -2.226], [-3.145, 0.0, -2.226], [-4.718, 2.724, -2.226], [0.0, 0.0, -2.226], [-1.573, 2.724, -2.226], [-3.145, 5.448, -2.226], [-4.718, -2.724, -0.334], [-6.291, 0.0, -0.334], [-3.145, 0.0, -0.334], [-4.718, 2.724, -0.334], [0.0, 0.0, -0.334], [-1.573, 2.724, -0.334], [-3.145, 5.448, -0.334], [-6.291, -3.632, 0.334], [-1.573, 4.54, 0.334], [-4.718, -0.908, 0.334], [-6.291, 1.816, 0.334], [-1.573, -0.908, 0.334], [-3.145, 1.816, 0.334], [-4.718, 4.54, 0.334], [-6.291, -3.632, 2.3], [-1.573, 4.54, 2.3], [-4.718, -0.908, 2.3], [-6.291, 1.816, 2.3], [-1.573, -0.908, 2.3], [-3.145, 1.816, 2.3], [-4.718, 4.54, 2.3], [-4.718, -2.724, 2.872], [-6.291, 0.0, 2.872], [-3.145, 0.0, 2.872], [-4.718, 2.724, 2.872], [0.0, 0.0, 2.872], [-1.573, 2.724, 2.872], [-3.145, 5.448, 2.872], [-4.719, -2.72, 4.771], [-6.288, -0.001, 4.768], [-3.149, 0.003, 4.779], [-4.721, 2.728, 4.767], [0.003, -0.001, 4.777], [-1.572, 2.727, 4.774], [-3.15, 5.443, 4.776], [-6.288, -3.628, 5.419], [-1.568, 4.547, 5.421], [-4.723, -0.909, 5.43], [-6.282, 1.81, 5.421], [-1.574, -0.91, 5.415], [-3.15, 1.826, 5.419], [-4.728, 4.538, 5.426], [-6.269, 1.802, 7.394], [-3.154, 1.838, 7.396], [-1.561, 4.554, 7.399], [-6.286, -3.628, 7.398], [-1.571, -0.918, 7.398], [-4.742, 4.533, 7.409], [-4.722, -0.91, 7.415], [-7.838, 2.716, 7.906], [-3.146, 0.018, 7.916], [-3.16, 5.42, 7.927], [-1.571, 2.736, 7.929], [-4.73, 2.728, 7.985], [-4.725, -2.717, 7.984], [-6.282, 0.005, 7.987], [-7.81, 2.699, 9.791], [-3.121, 0.042, 9.806], [-1.57, 2.754, 9.821], [-3.192, 5.37, 9.834], [-4.751, 2.734, 9.936], [-4.749, -2.699, 9.936], [-6.274, 0.007, 9.938], [-1.542, -0.951, 10.306], [-6.34, -3.666, 10.477], [-3.132, 1.855, 10.49], [-1.585, 4.541, 10.529], [-4.774, 4.544, 10.599], [-4.657, -0.861, 10.568], [-6.307, 1.813, 10.616], [-1.526, -0.937, 12.597], [-0.75, 1.159, 12.669], [-2.78, 2.054, 12.846], [-3.771, -0.678, 12.848], [-1.63, 4.58, 12.915], [-6.308, 1.77, 13.148], [-5.299, 4.561, 13.201], [-1.887, 6.342, 14.435], [-5.59, -4.562, 14.49], [-2.952, 3.664, 14.498], [-3.951, 0.962, 14.509], [-4.663, -1.849, 14.584], [-0.553, 2.85, 15.118], [-5.998, 0.06, 15.135], [-4.065, 5.618, 15.164], [-1.54, 0.143, 15.203], [-5.056, 2.87, 15.207], [-1.894, 4.814, 16.316], [-2.847, 2.102, 16.316], [-7.223, 2.079, 16.321], [-3.775, -0.618, 16.327], [-4.714, -3.365, 16.366], [-5.954, -1.421, 17.022], [-0.585, 1.31, 17.01], [-4.998, 1.301, 17.017], [-3.082, 6.785, 17.018], [-4.048, 4.062, 17.011], [-4.26, 5.664, 18.649], [-5.21, 2.913, 18.64], [-1.742, 0.198, 18.666], [-6.142, 0.184, 18.657], [-0.821, 2.911, 18.65], [-4.75, -1.828, 19.032], [-5.683, -4.561, 19.033], [-3.799, 0.906, 19.031], [-1.885, 6.352, 19.042], [-2.859, 3.644, 19.015], [-3.056, 5.242, 20.638], [-4.025, 2.524, 20.645], [-0.529, -0.237, 20.695], [-4.951, -0.222, 20.678], [-5.914, -2.968, 20.649], [-7.089, -0.974, 21.337], [-1.78, 1.698, 21.369], [-6.158, 1.699, 21.384], [-2.701, -0.999, 21.288], [-5.244, 4.474, 21.345]]}, "structure_relaxed_in_r2scan": {"lattice_angstrom": [[-1.573, 8.172, 0.0], [-6.291, -5.448, 0.0], [-2.259, -3.729, 36.924]], "species": ["P", "P", "P", "P", "P", "Cr", "Cr", "Cr", "Cr", "Cr", "P", "Cr", "P", "P", "P", "P", "N", "N", "N", "N", "N", "N", "N", "Ga", "Ga", "Ga", "Ga", "Ga", "Ga", "Ga", "N", "N", "N", "N", "N", "N", "N", "Al", "Al", "Al", "Al", "Al", "Al", "Al", "N", "N", "N", "N", "N", "N", "N", "Ga", "Ga", "Ga", "Ga", "Ga", "Ga", "Ga", "N", "N", "N", "N", "N", "N", "N", "Al", "Al", "Al", "Al", "Al", "Al", "Al", "N", "N", "N", "N", "N", "N", "N", "Ga", "Ga", "Ga", "Ga", "Ga", "Ga", "Ga", "N", "N", "N", "N", "N", "N", "N", "Al", "Al", "Al", "Al", "Al", "Al", "Al", "N", "N", "N", "N", "N", "N", "N", "Ga", "Ga", "Ga", "Ga", "Ga", "Ga", "Ga", "N", "N", "N", "N", "N", "N", "N", "Al", "Al", "Al", "Al", "Al", "Al", "Al", "N", "N", "N", "N", "N", "N", "N", "Ga", "Ga", "Ga", "Ga", "Ga", "Ga", "Ga", "P", "P", "P", "P", "P", "P", "P", "Cr", "Cr", "Cr", "Cr", "Cr", "P", "P", "P", "P", "P", "P", "P", "P", "P", "P", "Cr", "Cr", "Cr", "Cr", "Cr", "P", "P", "P", "P", "P", "P", "P", "P", "P", "P", "Cr", "Cr", "Cr", "Cr", "Cr", "P", "P", "P", "P", "P"], "cartesian_positions_angstrom": [[-6.967, 1.994, -14.542], [-3.431, -0.764, -14.484], [-1.668, 4.762, -14.444], [-2.699, 1.883, -14.355], [-4.523, -3.4, -14.222], [-0.426, 1.247, -13.869], [-2.734, 6.66, -13.75], [-4.815, 1.137, -13.789], [-5.799, -1.546, -13.751], [-3.802, 3.873, -13.653], [-1.382, 2.886, -12.547], [-3.917, -1.379, -12.33], [-5.287, 2.7, -12.261], [-7.684, 2.622, -12.236], [-5.686, -0.092, -12.119], [-3.594, 5.52, -12.111], [-1.548, 2.744, -10.708], [-3.175, -0.077, -10.506], [-4.66, -2.641, -10.502], [-4.813, 2.702, -10.531], [-6.28, 0.038, -10.484], [-0.024, 0.015, -10.464], [-3.167, 5.424, -10.428], [-3.152, 1.75, -10.047], [-6.236, -3.552, -9.964], [-1.571, 4.514, -9.909], [-1.626, -0.871, -9.83], [-4.794, 4.531, -9.809], [-4.681, -0.914, -9.73], [-6.341, 1.817, -9.749], [-3.141, 1.827, -7.992], [-6.291, -3.622, -7.948], [-1.565, 4.539, -7.944], [-1.566, -0.91, -7.874], [-4.722, 4.525, -7.866], [-6.299, 1.812, -7.844], [-4.73, -0.898, -7.803], [-1.576, 2.717, -7.36], [-3.139, 0.023, -7.324], [-3.143, 5.444, -7.319], [-4.694, 2.712, -7.314], [-0.012, 0.023, -7.307], [-4.729, -2.731, -7.301], [-6.305, -0.008, -7.276], [-4.721, -2.729, -5.414], [-6.304, -0.0, -5.402], [-3.14, 0.01, -5.428], [-4.711, 2.715, -5.426], [-0.0, 0.011, -5.422], [-1.576, 2.725, -5.456], [-3.144, 5.445, -5.43], [-6.298, -3.625, -4.753], [-1.581, 4.532, -4.751], [-4.715, -0.906, -4.76], [-6.292, 1.821, -4.753], [-1.572, -0.907, -4.76], [-3.138, 1.817, -4.753], [-4.717, 4.535, -4.758], [-6.291, -3.632, -2.798], [-1.573, 4.54, -2.798], [-4.718, -0.908, -2.798], [-6.291, 1.816, -2.798], [-1.573, -0.908, -2.798], [-3.145, 1.816, -2.798], [-4.718, 4.54, -2.798], [-4.718, -2.724, -2.226], [-6.291, 0.0, -2.226], [-3.145, 0.0, -2.226], [-4.718, 2.724, -2.226], [0.0, 0.0, -2.226], [-1.573, 2.724, -2.226], [-3.145, 5.448, -2.226], [-4.718, -2.724, -0.334], [-6.291, 0.0, -0.334], [-3.145, 0.0, -0.334], [-4.718, 2.724, -0.334], [0.0, 0.0, -0.334], [-1.573, 2.724, -0.334], [-3.145, 5.448, -0.334], [-6.291, -3.632, 0.334], [-1.573, 4.54, 0.334], [-4.718, -0.908, 0.334], [-6.291, 1.816, 0.334], [-1.573, -0.908, 0.334], [-3.145, 1.816, 0.334], [-4.718, 4.54, 0.334], [-6.291, -3.632, 2.3], [-1.573, 4.54, 2.3], [-4.718, -0.908, 2.3], [-6.291, 1.816, 2.3], [-1.573, -0.908, 2.3], [-3.145, 1.816, 2.3], [-4.718, 4.54, 2.3], [-4.718, -2.724, 2.872], [-6.291, 0.0, 2.872], [-3.145, 0.0, 2.872], [-4.718, 2.724, 2.872], [0.0, 0.0, 2.872], [-1.573, 2.724, 2.872], [-3.145, 5.448, 2.872], [-4.716, -2.723, 4.76], [-6.286, -0.003, 4.756], [-3.146, 0.001, 4.768], [-4.718, 2.728, 4.756], [0.004, -0.004, 4.764], [-1.57, 2.727, 4.762], [-3.148, 5.441, 4.762], [-6.286, -3.63, 5.426], [-1.567, 4.547, 5.431], [-4.722, -0.912, 5.438], [-6.279, 1.809, 5.427], [-1.571, -0.917, 5.426], [-3.148, 1.826, 5.426], [-4.725, 4.538, 5.438], [-6.268, 1.802, 7.377], [-3.15, 1.84, 7.381], [-1.561, 4.554, 7.385], [-6.285, -3.632, 7.382], [-1.568, -0.929, 7.384], [-4.736, 4.535, 7.399], [-4.72, -0.911, 7.4], [-7.837, 2.71, 7.921], [-3.139, 0.016, 7.926], [-3.154, 5.41, 7.972], [-1.565, 2.74, 7.948], [-4.731, 2.728, 8.002], [-4.723, -2.72, 8.002], [-6.283, 0.004, 8.006], [-7.809, 2.688, 9.781], [-3.107, 0.044, 9.789], [-1.56, 2.764, 9.816], [-3.176, 5.353, 9.87], [-4.754, 2.735, 9.92], [-4.749, -2.707, 9.924], [-6.266, 0.006, 9.922], [-1.538, -0.956, 10.344], [-6.342, -3.677, 10.491], [-3.132, 1.864, 10.49], [-1.551, 4.532, 10.62], [-4.78, 4.536, 10.658], [-4.652, -0.861, 10.561], [-6.304, 1.808, 10.646], [-1.599, -0.914, 12.619], [-0.786, 1.184, 12.669], [-2.81, 2.087, 12.827], [-3.835, -0.66, 12.8], [-1.302, 4.537, 13.057], [-6.353, 1.791, 13.163], [-5.318, 4.554, 13.222], [-1.956, 6.383, 14.435], [-5.664, -4.525, 14.468], [-2.957, 3.65, 14.479], [-4.032, 0.975, 14.442], [-4.725, -1.826, 14.508], [-0.647, 2.85, 15.122], [-6.074, 0.139, 15.212], [-4.116, 5.619, 15.149], [-1.623, 0.152, 15.23], [-5.103, 2.894, 15.214], [-1.932, 4.814, 16.329], [-2.874, 2.115, 16.273], [-7.25, 2.101, 16.288], [-3.802, -0.622, 16.261], [-4.74, -3.335, 16.361], [-5.977, -1.41, 17.003], [-0.595, 1.315, 17.005], [-5.003, 1.312, 17.01], [-3.088, 6.778, 17.009], [-4.088, 4.064, 17.003], [-4.265, 5.658, 18.651], [-5.224, 2.911, 18.65], [-1.736, 0.191, 18.66], [-6.132, 0.188, 18.66], [-0.84, 2.921, 18.642], [-4.749, -1.825, 19.002], [-5.696, -4.551, 19.001], [-3.799, 0.91, 18.996], [-1.878, 6.358, 19.016], [-2.879, 3.642, 18.98], [-3.049, 5.241, 20.593], [-4.03, 2.501, 20.622], [-0.533, -0.224, 20.687], [-4.945, -0.222, 20.673], [-5.908, -2.956, 20.628], [-7.088, -0.988, 21.275], [-1.769, 1.729, 21.348], [-6.14, 1.693, 21.388], [-2.682, -1.018, 21.244], [-5.231, 4.467, 21.355]]}}, {"contact_face": "(001)", "contact_strains_percent": [2.4, -4.1], "area_angstrom2": 60.0, "formula": "Al28Cr21Ga35N63P42", "electron_barrier_eV": 1.51, "hole_barrier_eV": 2.68, "interface_energy_J_per_m2": 1.79, "rough_electron_barrier_at_the_opposite_face_eV": 0.85, "k_mesh": [4, 4, 1], "largest_force_eV_per_angstrom": 0.067, "relaxation_settled": true, "thickest_mixed_layer_angstrom": 0.0, "contact_atoms": 63, "contact_atoms_over_3.6_angstrom_from_the_semiconductors": 48, "structure_from_the_learned_potential": {"lattice_angstrom": [[-1.573, 8.172, 0.0], [-6.291, -5.448, 0.0], [1.917, 3.438, 37.048]], "species": ["P", "P", "P", "P", "P", "Cr", "Cr", "Cr", "Cr", "Cr", "P", "Cr", "P", "P", "P", "P", "N", "N", "N", "N", "N", "N", "N", "Ga", "Ga", "Ga", "Ga", "Ga", "Ga", "Ga", "N", "N", "N", "N", "N", "N", "N", "Al", "Al", "Al", "Al", "Al", "Al", "Al", "N", "N", "N", "N", "N", "N", "N", "Ga", "Ga", "Ga", "Ga", "Ga", "Ga", "Ga", "N", "N", "N", "N", "N", "N", "N", "Al", "Al", "Al", "Al", "Al", "Al", "Al", "N", "N", "N", "N", "N", "N", "N", "Ga", "Ga", "Ga", "Ga", "Ga", "Ga", "Ga", "N", "N", "N", "N", "N", "N", "N", "Al", "Al", "Al", "Al", "Al", "Al", "Al", "N", "N", "N", "N", "N", "N", "N", "Ga", "Ga", "Ga", "Ga", "Ga", "Ga", "Ga", "N", "N", "N", "N", "N", "N", "N", "Al", "Al", "Al", "Al", "Al", "Al", "Al", "N", "N", "N", "N", "N", "N", "N", "Ga", "Ga", "Ga", "Ga", "Ga", "Ga", "Ga", "P", "P", "P", "P", "P", "P", "P", "Cr", "Cr", "Cr", "Cr", "Cr", "P", "P", "P", "P", "P", "P", "P", "P", "P", "P", "Cr", "Cr", "Cr", "Cr", "Cr", "P", "P", "P", "P", "P", "P", "P", "P", "P", "P", "Cr", "Cr", "Cr", "Cr", "Cr", "P", "P", "P", "P", "P"], "cartesian_positions_angstrom": [[-3.345, -0.944, -14.622], [-0.47, -0.337, -14.532], [-6.214, -1.405, -14.402], [-2.754, 3.452, -14.345], [-5.53, 2.969, -14.291], [-5.072, 0.578, -13.921], [-1.642, 5.49, -13.917], [-4.464, 4.988, -13.89], [-2.308, 1.055, -13.883], [-5.75, -3.643, -13.81], [-4.417, -2.504, -12.285], [-0.366, -0.327, -12.284], [-3.559, -0.033, -12.273], [-6.528, 0.818, -12.24], [-3.128, 5.878, -12.246], [-1.133, 1.893, -12.24], [-1.48, 2.623, -10.674], [-6.339, 0.057, -10.622], [-4.642, -2.698, -10.571], [-3.158, 5.439, -10.563], [-3.252, 0.024, -10.557], [-4.726, 2.714, -10.446], [-1.582, 8.138, -10.365], [-1.563, 4.502, -9.97], [-3.185, 1.866, -9.889], [-4.799, -0.877, -9.84], [-4.692, 4.457, -9.854], [-6.211, -3.671, -9.816], [-1.621, -0.888, -9.812], [-6.247, 1.869, -9.772], [-1.576, 4.519, -8.003], [-4.742, -0.902, -7.921], [-3.113, 1.807, -7.926], [-4.716, 4.558, -7.903], [-6.265, -3.616, -7.897], [-1.602, -0.912, -7.894], [-6.296, 1.8, -7.842], [-4.706, 2.722, -7.319], [-3.146, 5.438, -7.321], [-1.565, 2.722, -7.32], [-0.004, -0.004, -7.3], [-6.315, -0.006, -7.302], [-3.157, 0.01, -7.3], [-4.702, -2.717, -7.291], [-4.714, -2.72, -5.426], [-6.3, -0.01, -5.433], [-3.155, 0.001, -5.433], [-4.713, 2.725, -5.438], [-0.009, 0.005, -5.429], [-1.572, 2.729, -5.445], [-3.136, 5.446, -5.446], [-6.292, -3.628, -4.748], [-1.576, 4.537, -4.742], [-4.723, -0.906, -4.742], [-6.291, 1.818, -4.756], [-1.577, -0.909, -4.75], [-3.144, 1.82, -4.75], [-4.712, 4.539, -4.75], [-6.291, -3.632, -2.798], [-1.573, 4.54, -2.798], [-4.718, -0.908, -2.798], [-6.291, 1.816, -2.798], [-1.573, -0.908, -2.798], [-3.145, 1.816, -2.798], [-4.718, 4.54, -2.798], [-4.718, -2.724, -2.226], [-6.291, 0.0, -2.226], [-3.145, 0.0, -2.226], [-4.718, 2.724, -2.226], [0.0, 0.0, -2.226], [-1.573, 2.724, -2.226], [-3.145, 5.448, -2.226], [-4.718, -2.724, -0.334], [-6.291, 0.0, -0.334], [-3.145, 0.0, -0.334], [-4.718, 2.724, -0.334], [0.0, 0.0, -0.334], [-1.573, 2.724, -0.334], [-3.145, 5.448, -0.334], [-6.291, -3.632, 0.334], [-1.573, 4.54, 0.334], [-4.718, -0.908, 0.334], [-6.291, 1.816, 0.334], [-1.573, -0.908, 0.334], [-3.145, 1.816, 0.334], [-4.718, 4.54, 0.334], [-6.291, -3.632, 2.3], [-1.573, 4.54, 2.3], [-4.718, -0.908, 2.3], [-6.291, 1.816, 2.3], [-1.573, -0.908, 2.3], [-3.145, 1.816, 2.3], [-4.718, 4.54, 2.3], [-4.718, -2.724, 2.872], [-6.291, 0.0, 2.872], [-3.145, 0.0, 2.872], [-4.718, 2.724, 2.872], [0.0, 0.0, 2.872], [-1.573, 2.724, 2.872], [-3.145, 5.448, 2.872], [-4.722, -2.728, 4.775], [-6.292, 0.006, 4.776], [-3.143, 0.001, 4.78], [-4.72, 2.724, 4.767], [0.001, -0.0, 4.773], [-1.572, 2.725, 4.771], [-3.148, 5.451, 4.769], [-6.297, -3.637, 5.428], [-1.577, 4.542, 5.415], [-4.72, -0.91, 5.415], [-6.289, 1.825, 5.431], [-1.565, -0.908, 5.428], [-3.148, 1.824, 5.419], [-4.716, 4.537, 5.417], [-4.711, 4.529, 7.387], [-3.145, 1.835, 7.393], [-1.582, 4.546, 7.387], [-6.3, -3.641, 7.412], [-4.723, -0.917, 7.399], [-1.559, -0.91, 7.414], [-6.284, 1.83, 7.417], [-3.141, 0.016, 7.907], [-6.306, 0.007, 7.922], [-4.709, -2.751, 7.925], [-3.155, 5.44, 7.956], [-1.574, 2.74, 7.951], [-4.71, 2.731, 7.986], [-7.855, 2.723, 7.993], [-3.155, 0.035, 9.789], [-6.318, 0.002, 9.823], [-4.694, -2.788, 9.826], [-1.566, 2.773, 9.868], [-3.176, 5.435, 9.876], [-4.698, 2.734, 9.926], [-7.843, 2.714, 9.954], [-4.722, -0.943, 10.31], [-1.582, 4.594, 10.54], [-1.606, -0.914, 10.49], [-6.287, -3.612, 10.527], [-3.109, 1.823, 10.532], [-6.238, 1.776, 10.584], [-4.719, 4.536, 10.613], [-4.892, -1.08, 12.634], [-2.506, -0.772, 12.682], [-6.428, -2.846, 12.775], [-1.906, 6.003, 12.853], [-5.628, 1.057, 12.886], [-2.699, 1.456, 12.891], [-4.74, 4.477, 13.183], [-4.833, -2.5, 14.516], [-3.588, 6.159, 14.531], [-4.26, 1.946, 14.557], [-1.4, 2.406, 14.611], [-7.077, 1.296, 14.654], [-3.096, 3.893, 15.134], [-6.055, 3.345, 15.142], [-0.925, 0.077, 15.171], [-6.636, -1.027, 15.199], [-3.771, -0.491, 15.228], [-3.334, -2.772, 16.376], [-5.53, 1.055, 16.382], [-6.165, -3.309, 16.357], [-2.092, 5.942, 16.394], [-2.726, 1.601, 16.382], [-4.478, 3.081, 17.029], [-5.084, -1.284, 17.053], [-7.312, 2.536, 17.075], [-1.63, 3.627, 17.072], [-2.268, -0.737, 17.056], [-3.817, -0.298, 18.697], [-6.018, 3.52, 18.686], [-6.641, -0.836, 18.694], [-0.993, 0.255, 18.7], [-3.198, 4.06, 18.681], [-4.24, 1.835, 19.064], [-4.844, -2.521, 19.07], [-7.062, 1.291, 19.083], [-1.398, 2.386, 19.057], [-3.595, 6.191, 19.085], [-3.577, -1.541, 20.726], [-5.784, 2.282, 20.708], [-6.403, -2.083, 20.688], [-2.329, 7.181, 20.719], [-2.959, 2.813, 20.678], [-4.683, 4.318, 21.384], [-5.33, -0.039, 21.414], [-5.947, -4.422, 21.367], [-1.891, 4.887, 21.398], [-2.52, 0.472, 21.377]]}, "structure_relaxed_in_r2scan": {"lattice_angstrom": [[-1.573, 8.172, 0.0], [-6.291, -5.448, 0.0], [1.875, 3.486, 37.047]], "species": ["P", "P", "P", "P", "P", "Cr", "Cr", "Cr", "Cr", "Cr", "P", "Cr", "P", "P", "P", "P", "N", "N", "N", "N", "N", "N", "N", "Ga", "Ga", "Ga", "Ga", "Ga", "Ga", "Ga", "N", "N", "N", "N", "N", "N", "N", "Al", "Al", "Al", "Al", "Al", "Al", "Al", "N", "N", "N", "N", "N", "N", "N", "Ga", "Ga", "Ga", "Ga", "Ga", "Ga", "Ga", "N", "N", "N", "N", "N", "N", "N", "Al", "Al", "Al", "Al", "Al", "Al", "Al", "N", "N", "N", "N", "N", "N", "N", "Ga", "Ga", "Ga", "Ga", "Ga", "Ga", "Ga", "N", "N", "N", "N", "N", "N", "N", "Al", "Al", "Al", "Al", "Al", "Al", "Al", "N", "N", "N", "N", "N", "N", "N", "Ga", "Ga", "Ga", "Ga", "Ga", "Ga", "Ga", "N", "N", "N", "N", "N", "N", "N", "Al", "Al", "Al", "Al", "Al", "Al", "Al", "N", "N", "N", "N", "N", "N", "N", "Ga", "Ga", "Ga", "Ga", "Ga", "Ga", "Ga", "P", "P", "P", "P", "P", "P", "P", "Cr", "Cr", "Cr", "Cr", "Cr", "P", "P", "P", "P", "P", "P", "P", "P", "P", "P", "Cr", "Cr", "Cr", "Cr", "Cr", "P", "P", "P", "P", "P", "P", "P", "P", "P", "P", "Cr", "Cr", "Cr", "Cr", "Cr", "P", "P", "P", "P", "P"], "cartesian_positions_angstrom": [[-3.333, -1.056, -14.595], [-0.462, -0.479, -14.556], [-6.184, -1.511, -14.474], [-2.735, 3.328, -14.41], [-5.505, 2.864, -14.34], [-5.085, 0.491, -13.917], [-1.623, 5.38, -13.903], [-4.454, 4.905, -13.896], [-2.247, 0.93, -13.84], [-5.711, -3.7, -13.778], [-4.335, -2.478, -12.307], [-0.362, -0.304, -12.296], [-3.577, -0.137, -12.311], [-6.549, 0.76, -12.241], [-3.088, 5.815, -12.254], [-1.12, 1.919, -12.25], [-1.481, 2.623, -10.642], [-6.347, 0.058, -10.571], [-4.642, -2.684, -10.545], [-3.146, 5.444, -10.518], [-3.26, 0.006, -10.548], [-4.732, 2.72, -10.373], [-1.604, 8.145, -10.346], [-1.564, 4.492, -9.961], [-3.181, 1.846, -9.919], [-4.8, -0.878, -9.832], [-4.695, 4.477, -9.856], [-6.204, -3.667, -9.829], [-1.63, -0.889, -9.82], [-6.274, 1.865, -9.783], [-1.576, 4.52, -7.97], [-4.743, -0.898, -7.898], [-3.109, 1.803, -7.915], [-4.714, 4.564, -7.879], [-6.262, -3.615, -7.882], [-1.604, -0.91, -7.877], [-6.304, 1.801, -7.823], [-4.704, 2.722, -7.35], [-3.144, 5.441, -7.322], [-1.564, 2.718, -7.325], [-0.007, 0.0, -7.311], [-6.316, -0.004, -7.304], [-3.158, 0.012, -7.304], [-4.701, -2.715, -7.293], [-4.713, -2.72, -5.411], [-6.299, -0.009, -5.418], [-3.154, -0.0, -5.419], [-4.711, 2.724, -5.438], [-0.009, 0.006, -5.42], [-1.57, 2.727, -5.432], [-3.134, 5.447, -5.43], [-6.291, -3.629, -4.756], [-1.574, 4.536, -4.749], [-4.723, -0.906, -4.749], [-6.289, 1.82, -4.77], [-1.576, -0.909, -4.758], [-3.146, 1.82, -4.76], [-4.711, 4.535, -4.762], [-6.291, -3.632, -2.798], [-1.573, 4.54, -2.798], [-4.718, -0.908, -2.798], [-6.291, 1.816, -2.798], [-1.573, -0.908, -2.798], [-3.145, 1.816, -2.798], [-4.718, 4.54, -2.798], [-4.718, -2.724, -2.226], [-6.291, 0.0, -2.226], [-3.145, 0.0, -2.226], [-4.718, 2.724, -2.226], [0.0, 0.0, -2.226], [-1.573, 2.724, -2.226], [-3.145, 5.448, -2.226], [-4.718, -2.724, -0.334], [-6.291, 0.0, -0.334], [-3.145, 0.0, -0.334], [-4.718, 2.724, -0.334], [0.0, 0.0, -0.334], [-1.573, 2.724, -0.334], [-3.145, 5.448, -0.334], [-6.291, -3.632, 0.334], [-1.573, 4.54, 0.334], [-4.718, -0.908, 0.334], [-6.291, 1.816, 0.334], [-1.573, -0.908, 0.334], [-3.145, 1.816, 0.334], [-4.718, 4.54, 0.334], [-6.291, -3.632, 2.3], [-1.573, 4.54, 2.3], [-4.718, -0.908, 2.3], [-6.291, 1.816, 2.3], [-1.573, -0.908, 2.3], [-3.145, 1.816, 2.3], [-4.718, 4.54, 2.3], [-4.718, -2.724, 2.872], [-6.291, 0.0, 2.872], [-3.145, 0.0, 2.872], [-4.718, 2.724, 2.872], [0.0, 0.0, 2.872], [-1.573, 2.724, 2.872], [-3.145, 5.448, 2.872], [-4.722, -2.73, 4.763], [-6.291, 0.007, 4.764], [-3.141, 0.001, 4.769], [-4.719, 2.723, 4.756], [0.003, 0.0, 4.764], [-1.57, 2.724, 4.76], [-3.148, 5.451, 4.76], [-6.296, -3.636, 5.439], [-1.575, 4.542, 5.42], [-4.72, -0.913, 5.419], [-6.287, 1.825, 5.44], [-1.564, -0.908, 5.436], [-3.147, 1.826, 5.426], [-4.717, 4.535, 5.424], [-4.716, 4.528, 7.374], [-3.145, 1.836, 7.38], [-1.58, 4.547, 7.37], [-6.301, -3.638, 7.404], [-4.723, -0.919, 7.375], [-1.56, -0.909, 7.402], [-6.282, 1.83, 7.406], [-3.149, 0.017, 7.916], [-6.302, 0.003, 7.938], [-4.709, -2.748, 7.95], [-3.157, 5.434, 7.963], [-1.576, 2.745, 7.974], [-4.707, 2.732, 8.008], [-7.852, 2.725, 8.012], [-3.168, 0.036, 9.774], [-6.307, -0.0, 9.811], [-4.689, -2.785, 9.829], [-1.572, 2.785, 9.868], [-3.181, 5.424, 9.854], [-4.689, 2.73, 9.924], [-7.842, 2.718, 9.947], [-4.71, -0.946, 10.384], [-1.58, 4.618, 10.567], [-1.621, -0.92, 10.454], [-6.29, -3.599, 10.558], [-3.099, 1.817, 10.566], [-6.232, 1.772, 10.598], [-4.721, 4.531, 10.663], [-5.099, -1.058, 12.652], [-2.305, -0.805, 12.672], [-6.5, -2.774, 12.764], [-1.96, 6.061, 12.904], [-5.717, 1.077, 12.887], [-2.684, 1.381, 12.894], [-4.798, 4.489, 13.234], [-4.863, -2.477, 14.501], [-3.607, 6.128, 14.555], [-4.272, 1.847, 14.528], [-1.442, 2.377, 14.618], [-7.086, 1.274, 14.704], [-3.131, 3.833, 15.15], [-6.085, 3.314, 15.151], [-0.926, 0.055, 15.196], [-6.686, -1.056, 15.208], [-3.791, -0.526, 15.202], [-3.374, -2.823, 16.374], [-5.526, 0.999, 16.389], [-6.194, -3.365, 16.362], [-2.108, 5.872, 16.419], [-2.752, 1.545, 16.413], [-4.497, 3.032, 17.048], [-5.1, -1.35, 17.064], [-7.326, 2.488, 17.108], [-1.661, 3.561, 17.096], [-2.277, -0.801, 17.077], [-3.837, -0.359, 18.703], [-6.035, 3.462, 18.704], [-6.657, -0.906, 18.701], [-1.006, 0.196, 18.719], [-3.218, 3.992, 18.701], [-4.267, 1.781, 19.055], [-4.862, -2.56, 19.065], [-7.08, 1.235, 19.071], [-1.422, 2.336, 19.066], [-3.613, 6.135, 19.087], [-3.588, -1.584, 20.74], [-5.807, 2.225, 20.709], [-6.407, -2.134, 20.697], [-2.336, 7.11, 20.717], [-3.002, 2.751, 20.687], [-4.738, 4.257, 21.358], [-5.325, -0.099, 21.4], [-5.984, -4.455, 21.382], [-1.9, 4.82, 21.435], [-2.521, 0.431, 21.351]]}}, {"contact_face": "(110)", "contact_strains_percent": [-0.9, -4.5], "area_angstrom2": 51.4, "formula": "Al24Cr20Ga30N54P38", "electron_barrier_eV": 1.51, "hole_barrier_eV": 2.67, "interface_energy_J_per_m2": 1.89, "rough_electron_barrier_at_the_opposite_face_eV": 1.3, "k_mesh": [4, 4, 1], "largest_force_eV_per_angstrom": 0.063, "relaxation_settled": true, "thickest_mixed_layer_angstrom": 0.0, "contact_atoms": 58, "contact_atoms_over_3.6_angstrom_from_the_semiconductors": 42, "structure_from_the_learned_potential": {"lattice_angstrom": [[-3.145, -5.448, 0.0], [6.291, -5.448, 0.0], [3.368, -0.288, 37.53]], "species": ["Cr", "Cr", "P", "P", "P", "P", "P", "P", "Cr", "Cr", "P", "P", "Cr", "Cr", "P", "P", "N", "N", "N", "N", "N", "N", "Ga", "Ga", "Ga", "Ga", "Ga", "Ga", "N", "N", "N", "N", "N", "N", "Al", "Al", "Al", "Al", "Al", "Al", "N", "N", "N", "N", "N", "N", "Ga", "Ga", "Ga", "Ga", "Ga", "Ga", "N", "N", "N", "N", "N", "N", "Al", "Al", "Al", "Al", "Al", "Al", "N", "N", "N", "N", "N", "N", "Ga", "Ga", "Ga", "Ga", "Ga", "Ga", "N", "N", "N", "N", "N", "N", "Al", "Al", "Al", "Al", "Al", "Al", "N", "N", "N", "N", "N", "N", "Ga", "Ga", "Ga", "Ga", "Ga", "Ga", "N", "N", "N", "N", "N", "N", "Al", "Al", "Al", "Al", "Al", "Al", "N", "N", "N", "N", "N", "N", "Ga", "Ga", "Ga", "Ga", "Ga", "Ga", "P", "P", "P", "P", "Cr", "Cr", "P", "P", "Cr", "Cr", "P", "P", "P", "P", "Cr", "Cr", "P", "P", "P", "P", "Cr", "Cr", "P", "P", "P", "P", "Cr", "Cr", "P", "P", "P", "P", "Cr", "Cr", "P", "P", "P", "P", "Cr", "Cr", "P", "P"], "cartesian_positions_angstrom": [[2.498, -3.234, -14.959], [5.696, -5.962, -14.941], [0.368, -4.098, -14.905], [3.58, -6.846, -14.776], [-1.624, -6.681, -14.372], [4.553, -3.992, -14.245], [-2.412, -4.393, -13.792], [0.713, -7.097, -13.594], [2.718, -7.949, -13.002], [-0.414, -5.102, -12.992], [1.762, -4.216, -12.951], [-0.149, -1.444, -12.783], [1.997, -2.119, -12.277], [5.472, -4.863, -12.214], [3.305, -5.711, -12.176], [-1.503, -2.999, -12.116], [-0.069, -5.445, -10.738], [1.659, -8.244, -10.717], [1.612, -2.664, -10.491], [3.097, -5.517, -10.47], [6.19, -5.364, -10.427], [-1.503, -2.768, -10.402], [1.446, -6.435, -9.989], [3.212, -3.616, -9.923], [-1.617, -6.248, -9.868], [0.107, -3.709, -9.858], [4.728, -6.379, -9.752], [3.115, -9.032, -9.746], [1.544, -6.373, -7.983], [3.164, -3.641, -7.958], [-1.582, -6.334, -7.917], [0.022, -3.646, -7.91], [4.71, -6.37, -7.849], [3.152, -9.061, -7.837], [1.589, -2.718, -7.344], [3.114, -5.456, -7.339], [0.003, -5.456, -7.319], [1.561, -8.162, -7.308], [3.144, -10.891, -7.283], [-1.549, -2.738, -7.277], [1.565, -8.168, -5.431], [0.0, -5.45, -5.439], [-1.564, -2.728, -5.41], [3.131, -5.448, -5.452], [1.578, -2.721, -5.455], [-0.002, -0.0, -5.415], [3.141, -3.633, -4.757], [-1.57, -6.358, -4.753], [3.143, -9.077, -4.749], [1.568, -6.355, -4.749], [0.012, -3.634, -4.752], [4.709, -6.352, -4.753], [3.145, -3.632, -2.798], [-1.573, -6.356, -2.798], [3.145, -9.08, -2.798], [1.573, -6.356, -2.798], [0.0, -3.632, -2.798], [4.718, -6.356, -2.798], [1.573, -8.172, -2.226], [0.0, -5.448, -2.226], [-1.573, -2.724, -2.226], [3.145, -5.448, -2.226], [1.573, -2.724, -2.226], [0.0, 0.0, -2.226], [1.573, -8.172, -0.334], [0.0, -5.448, -0.334], [-1.573, -2.724, -0.334], [3.145, -5.448, -0.334], [1.573, -2.724, -0.334], [0.0, 0.0, -0.334], [3.145, -3.632, 0.334], [-1.573, -6.356, 0.334], [3.145, -9.08, 0.334], [1.573, -6.356, 0.334], [0.0, -3.632, 0.334], [4.718, -6.356, 0.334], [3.145, -3.632, 2.3], [-1.573, -6.356, 2.3], [3.145, -9.08, 2.3], [1.573, -6.356, 2.3], [0.0, -3.632, 2.3], [4.718, -6.356, 2.3], [1.573, -8.172, 2.872], [0.0, -5.448, 2.872], [-1.573, -2.724, 2.872], [3.145, -5.448, 2.872], [1.573, -2.724, 2.872], [0.0, 0.0, 2.872], [1.574, -8.176, 4.78], [-0.005, -5.442, 4.768], [-1.576, -2.722, 4.771], [3.149, -5.447, 4.772], [1.572, -2.72, 4.779], [-0.002, -0.002, 4.776], [3.142, -3.634, 5.418], [-1.572, -6.348, 5.427], [3.153, -9.085, 5.429], [1.57, -6.35, 5.402], [-0.006, -3.627, 5.422], [4.719, -6.359, 5.428], [1.571, -6.348, 7.361], [-0.007, -3.619, 7.396], [4.714, -6.366, 7.408], [-1.566, -6.341, 7.41], [3.158, -9.091, 7.416], [3.14, -3.638, 7.419], [1.587, -8.151, 7.896], [1.554, -2.708, 7.925], [3.135, -5.476, 7.942], [0.023, -5.432, 7.96], [6.281, -5.465, 7.973], [-1.566, -2.723, 7.992], [1.586, -8.148, 9.784], [1.564, -2.701, 9.851], [0.06, -5.406, 9.85], [3.114, -5.47, 9.865], [-0.025, -0.062, 9.904], [-1.573, -2.718, 9.935], [3.158, -3.626, 10.181], [3.125, -9.119, 10.458], [-1.522, -6.326, 10.485], [0.022, -3.624, 10.593], [4.66, -6.35, 10.632], [1.555, -6.382, 10.703], [-0.681, -6.266, 12.683], [2.555, -8.923, 12.717], [3.733, -6.136, 12.958], [0.427, -3.369, 13.031], [1.512, -6.982, 13.258], [-1.656, -4.318, 13.365], [1.837, -4.86, 13.868], [4.955, -7.617, 13.999], [3.982, -4.064, 14.162], [0.81, -1.352, 14.216], [-0.253, -7.579, 14.702], [2.878, -10.313, 14.734], [2.193, -7.889, 15.357], [-0.95, -5.178, 15.375], [4.266, -8.667, 16.053], [1.122, -5.941, 16.029], [0.121, -2.393, 16.058], [3.26, -5.111, 16.003], [1.436, -3.852, 16.909], [4.562, -6.562, 16.918], [0.426, -8.445, 16.94], [-2.726, -5.72, 16.959], [2.509, -9.184, 17.582], [-0.633, -6.463, 17.585], [1.782, -6.839, 18.173], [-1.367, -4.118, 18.195], [3.862, -7.581, 18.88], [0.722, -4.859, 18.871], [-0.29, -1.286, 18.889], [2.865, -4.01, 18.88], [1.012, -2.747, 19.764], [4.171, -5.468, 19.763], [0.009, -7.347, 19.763], [3.159, -10.078, 19.776], [2.088, -8.109, 20.432], [-1.06, -5.37, 20.447], [1.375, -5.744, 20.989], [-1.775, -3.025, 21.051], [3.479, -6.48, 21.697], [0.301, -3.774, 21.71], [5.64, -5.677, 21.767], [2.439, -2.9, 21.734]]}, "structure_relaxed_in_r2scan": {"lattice_angstrom": [[-3.145, -5.448, 0.0], [6.291, -5.448, 0.0], [3.371, -0.436, 37.451]], "species": ["Cr", "Cr", "P", "P", "P", "P", "P", "P", "Cr", "Cr", "P", "P", "Cr", "Cr", "P", "P", "N", "N", "N", "N", "N", "N", "Ga", "Ga", "Ga", "Ga", "Ga", "Ga", "N", "N", "N", "N", "N", "N", "Al", "Al", "Al", "Al", "Al", "Al", "N", "N", "N", "N", "N", "N", "Ga", "Ga", "Ga", "Ga", "Ga", "Ga", "N", "N", "N", "N", "N", "N", "Al", "Al", "Al", "Al", "Al", "Al", "N", "N", "N", "N", "N", "N", "Ga", "Ga", "Ga", "Ga", "Ga", "Ga", "N", "N", "N", "N", "N", "N", "Al", "Al", "Al", "Al", "Al", "Al", "N", "N", "N", "N", "N", "N", "Ga", "Ga", "Ga", "Ga", "Ga", "Ga", "N", "N", "N", "N", "N", "N", "Al", "Al", "Al", "Al", "Al", "Al", "N", "N", "N", "N", "N", "N", "Ga", "Ga", "Ga", "Ga", "Ga", "Ga", "P", "P", "P", "P", "Cr", "Cr", "P", "P", "Cr", "Cr", "P", "P", "P", "P", "Cr", "Cr", "P", "P", "P", "P", "Cr", "Cr", "P", "P", "P", "P", "Cr", "Cr", "P", "P", "P", "P", "Cr", "Cr", "P", "P", "P", "P", "Cr", "Cr", "P", "P"], "cartesian_positions_angstrom": [[2.507, -3.194, -14.982], [5.698, -5.934, -14.976], [0.383, -4.045, -14.906], [3.594, -6.811, -14.805], [-1.623, -6.666, -14.368], [4.57, -3.98, -14.254], [-2.409, -4.361, -13.821], [0.706, -7.045, -13.628], [2.724, -7.904, -13.022], [-0.426, -5.055, -13.001], [1.766, -4.199, -12.968], [-0.09, -1.402, -12.777], [2.035, -2.125, -12.288], [5.52, -4.817, -12.264], [3.356, -5.69, -12.181], [-1.491, -2.96, -12.16], [-0.07, -5.441, -10.679], [1.654, -8.231, -10.667], [1.634, -2.656, -10.469], [3.089, -5.508, -10.447], [6.182, -5.37, -10.398], [-1.499, -2.752, -10.415], [1.446, -6.428, -9.99], [3.218, -3.615, -9.914], [-1.628, -6.25, -9.87], [0.11, -3.695, -9.879], [4.718, -6.364, -9.758], [3.132, -9.031, -9.767], [1.542, -6.374, -7.956], [3.162, -3.645, -7.928], [-1.585, -6.339, -7.897], [0.02, -3.644, -7.902], [4.704, -6.373, -7.834], [3.154, -9.063, -7.832], [1.587, -2.721, -7.348], [3.113, -5.46, -7.336], [0.0, -5.456, -7.328], [1.564, -8.165, -7.313], [3.141, -10.893, -7.296], [-1.55, -2.74, -7.284], [1.569, -8.172, -5.42], [0.001, -5.452, -5.43], [-1.562, -2.731, -5.402], [3.133, -5.452, -5.435], [1.579, -2.724, -5.442], [-0.002, -0.002, -5.409], [3.143, -3.636, -4.763], [-1.571, -6.36, -4.762], [3.145, -9.08, -4.757], [1.567, -6.358, -4.756], [0.013, -3.637, -4.759], [4.711, -6.356, -4.76], [3.145, -3.632, -2.798], [-1.573, -6.356, -2.798], [3.145, -9.08, -2.798], [1.573, -6.356, -2.798], [0.0, -3.632, -2.798], [4.718, -6.356, -2.798], [1.573, -8.172, -2.226], [0.0, -5.448, -2.226], [-1.573, -2.724, -2.226], [3.145, -5.448, -2.226], [1.573, -2.724, -2.226], [0.0, 0.0, -2.226], [1.573, -8.172, -0.334], [0.0, -5.448, -0.334], [-1.573, -2.724, -0.334], [3.145, -5.448, -0.334], [1.573, -2.724, -0.334], [0.0, 0.0, -0.334], [3.145, -3.632, 0.334], [-1.573, -6.356, 0.334], [3.145, -9.08, 0.334], [1.573, -6.356, 0.334], [0.0, -3.632, 0.334], [4.718, -6.356, 0.334], [3.145, -3.632, 2.3], [-1.573, -6.356, 2.3], [3.145, -9.08, 2.3], [1.573, -6.356, 2.3], [0.0, -3.632, 2.3], [4.718, -6.356, 2.3], [1.573, -8.172, 2.872], [0.0, -5.448, 2.872], [-1.573, -2.724, 2.872], [3.145, -5.448, 2.872], [1.573, -2.724, 2.872], [0.0, 0.0, 2.872], [1.582, -8.17, 4.768], [0.004, -5.437, 4.763], [-1.569, -2.718, 4.766], [3.155, -5.443, 4.761], [1.579, -2.714, 4.767], [0.003, 0.003, 4.77], [3.151, -3.629, 5.425], [-1.565, -6.344, 5.434], [3.158, -9.079, 5.437], [1.579, -6.346, 5.416], [0.004, -3.62, 5.43], [4.721, -6.353, 5.438], [1.584, -6.338, 7.363], [0.009, -3.603, 7.39], [4.717, -6.35, 7.403], [-1.556, -6.331, 7.399], [3.166, -9.079, 7.406], [3.154, -3.624, 7.388], [1.59, -8.146, 7.928], [1.585, -2.702, 7.947], [3.142, -5.444, 7.977], [0.034, -5.419, 7.969], [6.29, -5.454, 7.986], [-1.558, -2.71, 8.001], [1.6, -8.14, 9.798], [1.606, -2.688, 9.847], [0.065, -5.385, 9.842], [3.123, -5.427, 9.876], [-0.016, -0.049, 9.894], [-1.557, -2.71, 9.921], [3.19, -3.596, 10.381], [3.138, -9.107, 10.482], [-1.512, -6.313, 10.486], [0.051, -3.597, 10.576], [4.659, -6.338, 10.641], [1.566, -6.37, 10.715], [-0.747, -6.271, 12.692], [2.562, -8.943, 12.736], [3.661, -6.151, 12.937], [0.337, -3.367, 13.004], [1.422, -7.026, 13.248], [-1.737, -4.368, 13.445], [1.754, -4.87, 13.854], [4.868, -7.636, 14.007], [3.92, -4.045, 14.121], [0.747, -1.348, 14.216], [-0.308, -7.579, 14.694], [2.794, -10.346, 14.738], [2.133, -7.892, 15.375], [-1.013, -5.184, 15.417], [4.194, -8.687, 16.066], [1.062, -5.963, 16.018], [0.048, -2.411, 16.054], [3.2, -5.122, 15.978], [1.385, -3.865, 16.88], [4.511, -6.576, 16.897], [0.382, -8.461, 16.909], [-2.774, -5.737, 16.937], [2.459, -9.232, 17.579], [-0.683, -6.52, 17.586], [1.75, -6.862, 18.147], [-1.401, -4.144, 18.179], [3.826, -7.644, 18.842], [0.692, -4.923, 18.832], [-0.327, -1.353, 18.844], [2.831, -4.078, 18.828], [0.998, -2.806, 19.706], [4.148, -5.523, 19.715], [-0.014, -7.411, 19.697], [3.134, -10.146, 19.722], [2.061, -8.201, 20.378], [-1.076, -5.459, 20.387], [1.368, -5.828, 20.921], [-1.776, -3.081, 20.964], [3.476, -6.584, 21.618], [0.301, -3.875, 21.614], [5.635, -5.791, 21.695], [2.441, -3.023, 21.657]]}}, {"contact_face": "(110)", "contact_strains_percent": [-0.9, -4.5], "area_angstrom2": 51.4, "formula": "Al24Cr18Ga30N54P38", "electron_barrier_eV": 1.58, "hole_barrier_eV": 2.6, "interface_energy_J_per_m2": 1.91, "rough_electron_barrier_at_the_opposite_face_eV": 0.76, "k_mesh": [4, 4, 1], "largest_force_eV_per_angstrom": 0.061, "relaxation_settled": true, "thickest_mixed_layer_angstrom": 0.0, "contact_atoms": 56, "contact_atoms_over_3.6_angstrom_from_the_semiconductors": 39, "structure_from_the_learned_potential": {"lattice_angstrom": [[-3.145, -5.448, 0.0], [6.291, -5.448, 0.0], [1.244, -3.986, 37.176]], "species": ["Cr", "Cr", "P", "P", "P", "P", "P", "P", "Cr", "Cr", "P", "P", "P", "P", "N", "N", "N", "N", "N", "N", "Ga", "Ga", "Ga", "Ga", "Ga", "Ga", "N", "N", "N", "N", "N", "N", "Al", "Al", "Al", "Al", "Al", "Al", "N", "N", "N", "N", "N", "N", "Ga", "Ga", "Ga", "Ga", "Ga", "Ga", "N", "N", "N", "N", "N", "N", "Al", "Al", "Al", "Al", "Al", "Al", "N", "N", "N", "N", "N", "N", "Ga", "Ga", "Ga", "Ga", "Ga", "Ga", "N", "N", "N", "N", "N", "N", "Al", "Al", "Al", "Al", "Al", "Al", "N", "N", "N", "N", "N", "N", "Ga", "Ga", "Ga", "Ga", "Ga", "Ga", "N", "N", "N", "N", "N", "N", "Al", "Al", "Al", "Al", "Al", "Al", "N", "N", "N", "N", "N", "N", "Ga", "Ga", "Ga", "Ga", "Ga", "Ga", "P", "P", "P", "P", "Cr", "Cr", "P", "P", "Cr", "Cr", "P", "P", "P", "P", "Cr", "Cr", "P", "P", "P", "P", "Cr", "Cr", "P", "P", "P", "P", "Cr", "Cr", "P", "P", "P", "P", "Cr", "Cr", "P", "P", "P", "P", "Cr", "Cr", "P", "P"], "cartesian_positions_angstrom": [[-2.459, -5.36, -14.616], [0.719, -8.093, -14.606], [2.832, -7.231, -14.587], [-0.338, -4.453, -14.499], [1.8, -1.875, -14.017], [4.856, -4.581, -13.895], [-0.631, -1.437, -13.47], [2.503, -4.262, -13.413], [0.528, -3.279, -12.796], [3.592, -6.205, -12.79], [1.465, -7.269, -12.403], [-2.228, -5.01, -12.243], [4.625, -8.304, -12.019], [0.013, -5.391, -11.959], [1.493, -8.062, -10.755], [-3.015, -5.377, -10.688], [1.434, -2.768, -10.663], [3.22, -5.516, -10.661], [4.697, -8.183, -10.321], [0.026, -5.492, -10.266], [3.063, -3.656, -10.115], [4.763, -6.282, -9.908], [3.028, -9.042, -9.855], [-1.588, -6.496, -9.813], [1.709, -6.336, -9.785], [0.03, -3.622, -9.716], [3.139, -3.624, -8.028], [4.752, -6.336, -7.948], [3.109, -9.078, -7.933], [-1.584, -6.375, -7.888], [1.601, -6.365, -7.876], [-0.006, -3.639, -7.817], [3.171, -5.418, -7.337], [4.705, -8.154, -7.316], [1.538, -8.185, -7.319], [1.591, -2.744, -7.295], [0.002, -5.466, -7.291], [6.295, -5.448, -7.298], [1.563, -8.177, -5.444], [-0.0, -5.456, -5.423], [-1.587, -2.714, -5.441], [3.152, -5.438, -5.454], [1.58, -2.729, -5.424], [0.003, 0.005, -5.431], [3.147, -3.634, -4.741], [-1.572, -6.36, -4.744], [3.14, -9.075, -4.749], [1.58, -6.356, -4.757], [-0.006, -3.631, -4.757], [4.716, -6.349, -4.75], [3.145, -3.632, -2.798], [-1.573, -6.356, -2.798], [3.145, -9.08, -2.798], [1.573, -6.356, -2.798], [0.0, -3.632, -2.798], [4.718, -6.356, -2.798], [1.573, -8.172, -2.226], [0.0, -5.448, -2.226], [-1.573, -2.724, -2.226], [3.145, -5.448, -2.226], [1.573, -2.724, -2.226], [0.0, 0.0, -2.226], [1.573, -8.172, -0.334], [0.0, -5.448, -0.334], [-1.573, -2.724, -0.334], [3.145, -5.448, -0.334], [1.573, -2.724, -0.334], [0.0, 0.0, -0.334], [3.145, -3.632, 0.334], [-1.573, -6.356, 0.334], [3.145, -9.08, 0.334], [1.573, -6.356, 0.334], [0.0, -3.632, 0.334], [4.718, -6.356, 0.334], [3.145, -3.632, 2.3], [-1.573, -6.356, 2.3], [3.145, -9.08, 2.3], [1.573, -6.356, 2.3], [0.0, -3.632, 2.3], [4.718, -6.356, 2.3], [1.573, -8.172, 2.872], [0.0, -5.448, 2.872], [-1.573, -2.724, 2.872], [3.145, -5.448, 2.872], [1.573, -2.724, 2.872], [0.0, 0.0, 2.872], [1.568, -8.171, 4.769], [0.002, -5.45, 4.772], [-1.576, -2.724, 4.767], [3.138, -5.45, 4.776], [1.576, -2.721, 4.781], [0.001, 0.002, 4.778], [3.151, -3.634, 5.428], [-1.568, -6.35, 5.423], [3.14, -9.072, 5.418], [1.568, -6.362, 5.433], [-0.003, -3.633, 5.41], [4.714, -6.357, 5.416], [-0.001, -3.636, 7.374], [3.138, -9.066, 7.387], [4.715, -6.358, 7.39], [1.564, -6.372, 7.418], [3.154, -3.641, 7.412], [-1.561, -6.34, 7.427], [3.129, -10.873, 7.907], [1.565, -2.737, 7.911], [-1.569, -2.732, 7.947], [3.135, -5.465, 7.95], [0.027, -5.422, 7.972], [1.578, -8.183, 8.0], [1.546, -2.723, 9.8], [3.138, -10.867, 9.822], [-1.572, -2.732, 9.831], [3.106, -5.479, 9.856], [0.028, -5.409, 9.928], [1.584, -8.222, 9.955], [-1.573, -6.353, 10.201], [4.707, -6.358, 10.432], [3.097, -3.649, 10.498], [3.209, -9.098, 10.594], [1.555, -6.397, 10.622], [-0.011, -3.564, 10.707], [2.209, -3.906, 12.666], [5.304, -6.676, 12.692], [-2.161, -4.024, 12.918], [1.098, -6.773, 13.037], [0.044, -3.15, 13.26], [3.202, -5.852, 13.336], [-0.276, -5.272, 13.893], [2.884, -8.001, 13.962], [-2.424, -6.085, 14.141], [0.736, -8.81, 14.189], [1.81, -2.571, 14.684], [4.966, -5.296, 14.712], [-0.64, -2.263, 15.342], [2.503, -4.98, 15.353], [0.432, -4.215, 16.015], [3.575, -6.938, 16.026], [-1.71, -5.042, 15.991], [1.431, -7.765, 16.03], [3.278, -9.038, 16.901], [0.119, -6.304, 16.896], [4.276, -4.436, 16.937], [1.127, -1.708, 16.924], [2.185, -3.693, 17.566], [5.332, -6.421, 17.566], [2.92, -6.038, 18.172], [-0.228, -3.316, 18.162], [0.831, -5.293, 18.852], [3.982, -8.021, 18.851], [-1.313, -6.142, 18.866], [1.841, -8.87, 18.869], [-2.619, -4.682, 19.748], [0.536, -7.404, 19.74], [4.687, -5.528, 19.768], [1.544, -2.808, 19.757], [2.61, -4.775, 20.421], [-0.536, -2.054, 20.431], [3.329, -7.115, 21.026], [0.176, -4.383, 21.014], [1.239, -6.365, 21.652], [-1.914, -3.657, 21.661], [-0.908, -7.234, 21.718], [2.218, -9.927, 21.758]]}, "structure_relaxed_in_r2scan": {"lattice_angstrom": [[-3.145, -5.448, 0.0], [6.291, -5.448, 0.0], [1.238, -3.87, 37.128]], "species": ["Cr", "Cr", "P", "P", "P", "P", "P", "P", "Cr", "Cr", "P", "P", "P", "P", "N", "N", "N", "N", "N", "N", "Ga", "Ga", "Ga", "Ga", "Ga", "Ga", "N", "N", "N", "N", "N", "N", "Al", "Al", "Al", "Al", "Al", "Al", "N", "N", "N", "N", "N", "N", "Ga", "Ga", "Ga", "Ga", "Ga", "Ga", "N", "N", "N", "N", "N", "N", "Al", "Al", "Al", "Al", "Al", "Al", "N", "N", "N", "N", "N", "N", "Ga", "Ga", "Ga", "Ga", "Ga", "Ga", "N", "N", "N", "N", "N", "N", "Al", "Al", "Al", "Al", "Al", "Al", "N", "N", "N", "N", "N", "N", "Ga", "Ga", "Ga", "Ga", "Ga", "Ga", "N", "N", "N", "N", "N", "N", "Al", "Al", "Al", "Al", "Al", "Al", "N", "N", "N", "N", "N", "N", "Ga", "Ga", "Ga", "Ga", "Ga", "Ga", "P", "P", "P", "P", "Cr", "Cr", "P", "P", "Cr", "Cr", "P", "P", "P", "P", "Cr", "Cr", "P", "P", "P", "P", "Cr", "Cr", "P", "P", "P", "P", "Cr", "Cr", "P", "P", "P", "P", "Cr", "Cr", "P", "P", "P", "P", "Cr", "Cr", "P", "P"], "cartesian_positions_angstrom": [[-2.468, -5.385, -14.671], [0.704, -8.134, -14.632], [2.811, -7.264, -14.621], [-0.369, -4.49, -14.555], [1.776, -1.898, -14.06], [4.841, -4.642, -13.943], [-0.669, -1.459, -13.525], [2.48, -4.261, -13.455], [0.475, -3.296, -12.854], [3.547, -6.221, -12.824], [1.436, -7.282, -12.456], [-2.24, -4.986, -12.271], [4.634, -8.282, -12.044], [-0.024, -5.391, -11.967], [1.493, -8.074, -10.709], [-3.003, -5.371, -10.662], [1.455, -2.754, -10.596], [3.208, -5.496, -10.6], [4.704, -8.167, -10.314], [0.019, -5.478, -10.253], [3.069, -3.65, -10.109], [4.77, -6.266, -9.934], [3.036, -9.03, -9.869], [-1.586, -6.478, -9.808], [1.696, -6.345, -9.798], [0.032, -3.613, -9.724], [3.14, -3.623, -7.983], [4.754, -6.335, -7.935], [3.112, -9.077, -7.921], [-1.584, -6.368, -7.864], [1.598, -6.363, -7.865], [-0.006, -3.636, -7.805], [3.173, -5.421, -7.349], [4.707, -8.151, -7.327], [1.541, -8.182, -7.322], [1.591, -2.741, -7.301], [0.003, -5.462, -7.297], [6.294, -5.445, -7.303], [1.568, -8.176, -5.43], [0.003, -5.456, -5.412], [-1.584, -2.716, -5.433], [3.155, -5.442, -5.444], [1.581, -2.728, -5.413], [0.005, 0.006, -5.419], [3.149, -3.636, -4.75], [-1.57, -6.36, -4.752], [3.142, -9.075, -4.754], [1.584, -6.356, -4.763], [-0.004, -3.631, -4.764], [4.718, -6.35, -4.758], [3.145, -3.632, -2.798], [-1.573, -6.356, -2.798], [3.145, -9.08, -2.798], [1.573, -6.356, -2.798], [0.0, -3.632, -2.798], [4.718, -6.356, -2.798], [1.573, -8.172, -2.226], [0.0, -5.448, -2.226], [-1.573, -2.724, -2.226], [3.145, -5.448, -2.226], [1.573, -2.724, -2.226], [0.0, 0.0, -2.226], [1.573, -8.172, -0.334], [0.0, -5.448, -0.334], [-1.573, -2.724, -0.334], [3.145, -5.448, -0.334], [1.573, -2.724, -0.334], [0.0, 0.0, -0.334], [3.145, -3.632, 0.334], [-1.573, -6.356, 0.334], [3.145, -9.08, 0.334], [1.573, -6.356, 0.334], [0.0, -3.632, 0.334], [4.718, -6.356, 0.334], [3.145, -3.632, 2.3], [-1.573, -6.356, 2.3], [3.145, -9.08, 2.3], [1.573, -6.356, 2.3], [0.0, -3.632, 2.3], [4.718, -6.356, 2.3], [1.573, -8.172, 2.872], [0.0, -5.448, 2.872], [-1.573, -2.724, 2.872], [3.145, -5.448, 2.872], [1.573, -2.724, 2.872], [0.0, 0.0, 2.872], [1.566, -8.177, 4.761], [0.001, -5.456, 4.759], [-1.576, -2.731, 4.759], [3.136, -5.457, 4.767], [1.572, -2.728, 4.767], [-0.002, -0.005, 4.763], [3.146, -3.641, 5.437], [-1.57, -6.357, 5.43], [3.138, -9.081, 5.426], [1.562, -6.368, 5.444], [-0.004, -3.643, 5.424], [4.713, -6.363, 5.425], [-0.007, -3.65, 7.374], [3.133, -9.082, 7.378], [4.709, -6.367, 7.38], [1.549, -6.381, 7.412], [3.141, -3.652, 7.4], [-1.572, -6.353, 7.393], [3.135, -10.895, 7.936], [1.555, -2.735, 7.94], [-1.575, -2.742, 7.962], [3.125, -5.477, 7.966], [-0.001, -5.443, 8.008], [1.57, -8.199, 8.009], [1.541, -2.722, 9.806], [3.139, -10.894, 9.822], [-1.575, -2.738, 9.824], [3.095, -5.501, 9.854], [-0.009, -5.435, 9.939], [1.578, -8.245, 9.935], [-1.605, -6.379, 10.409], [4.704, -6.364, 10.462], [3.084, -3.665, 10.498], [3.214, -9.119, 10.598], [1.533, -6.415, 10.613], [-0.017, -3.577, 10.725], [2.268, -3.902, 12.668], [5.278, -6.668, 12.72], [-2.089, -4.028, 12.897], [1.171, -6.788, 13.016], [0.111, -3.115, 13.255], [3.274, -5.81, 13.411], [-0.207, -5.274, 13.88], [2.955, -7.99, 13.967], [-2.375, -6.11, 14.104], [0.786, -8.818, 14.197], [1.85, -2.579, 14.678], [5.031, -5.268, 14.713], [-0.598, -2.271, 15.362], [2.55, -4.981, 15.39], [0.478, -4.199, 16.009], [3.633, -6.925, 16.041], [-1.663, -5.039, 15.969], [1.489, -7.756, 16.03], [3.314, -9.034, 16.879], [0.154, -6.299, 16.866], [4.31, -4.429, 16.917], [1.156, -1.702, 16.894], [2.22, -3.645, 17.566], [5.367, -6.38, 17.564], [2.937, -6.02, 18.158], [-0.214, -3.298, 18.139], [0.846, -5.237, 18.812], [4.0, -7.966, 18.822], [-1.294, -6.081, 18.811], [1.863, -8.808, 18.824], [-2.612, -4.637, 19.693], [0.536, -7.355, 19.676], [4.695, -5.469, 19.706], [1.549, -2.749, 19.684], [2.615, -4.692, 20.358], [-0.528, -1.969, 20.375], [3.321, -7.064, 20.949], [0.173, -4.325, 20.925], [1.23, -6.275, 21.571], [-1.924, -3.567, 21.591], [-0.919, -7.138, 21.639], [2.213, -9.839, 21.686]]}}], "notes_on_the_results": {"notes": ["the search could add or remove atoms at the chemical potentials given, as if from a reservoir, and the interface energy includes what that gained; had the two crystals been their only source, with pure elements left over or the alloy's proportions shifted, the same cells would give 1.86 J/m², or less if those elements reacted in turn"]}, "run_times": ["structure search with the learned potential PET-MAD, 5 runs (164 to 236 atoms): 577 to 894 s each on 16 vCPUs (Intel Xeon).", "r²SCAN relaxation in our DFT code, 4 runs (164 to 189 atoms): 170 to 547 s each on 16 vCPUs (Intel Xeon).", "r²SCAN single point in our DFT code (189 atoms): 1,161 s on 16 vCPUs (Intel Xeon).", "r²SCAN single point in our DFT code, 3 runs (164 to 189 atoms): 170 to 277 s each on 16 vCPUs (Intel Xeon)."]}